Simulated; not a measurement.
{"formula": "K6CdTe4", "space_group": "P6_3mc", "property": "lattice thermal conductivity", "of": {"temperature_K": 300}, "method": {"name": "the phonons' Boltzmann equation with three-phonon, four-phonon and isotope scattering, and wave-like tunnelling between branches, on forces from r²SCAN+rVV10", "program": "The DFT code, phono3py 4.13 and FourPhonon 1.3, with our own scripts for the force constants", "known_error": "In our tests near 300 K, some in PBEsol, crystals that were too anharmonic for this method or had imaginary modes came out at 0.3 to 4 times the measured value."}, "notes": ["The crystal is taken as perfectly ordered, and any mixing of its elements on one kind of site, as in a solid solution, would usually lower the conductivity, and greatly if their masses differ widely.", "An element's sites are numbered in the order in which the structure lists them.", "Wavevectors q are in the reciprocal axes of the conventional cell.", "The values leave out spin–orbit coupling.", "The remaining notes are on the crystal's structure and ground state.", "The gap in r²SCAN+rVV10 is typically 20 to 30% too narrow, by our tests.", "With spin–orbit coupling a gap in r²SCAN+rVV10 is usually too narrow, so it needn't be nearer the real one than the gap without."], "caution": "Some of these results are doubtful; see the notes after them.", "values": {"conductivity_W_per_m_K": null}, "structure": {"cell": {"a": 11.068, "c": 8.156}, "sites": [["K", "6c", 0.1499, 0.8501, 0], ["K", "6c", 0.4788, 0.5212, 0.3098], ["Cd", "2b", "1/3", "2/3", 0.6856], ["Te", "2b", "1/3", "2/3", 0.0381], ["Te", "6c", 0.1906, 0.8094, 0.5815]], "relaxed_in": "r²SCAN+rVV10", "starting_structure": "a calculated one from the Materials Project"}, "ground_state": {"method": "r²SCAN+rVV10", "program": "dft", "energy_above_hull_meV_per_atom": 0, "magnetic_order": "none"}, "notes_on_the_results": {"notes": ["The conductivity isn't settled, since in displacements as large as thermal motion's at 300 K the cubic forces are 30.1% of the harmonic ones, and we trust force constants of the lattice at rest only up to 30%. Its phonons' widths are on average 4.1% of their frequencies. The fitted force constants give no imaginary phonon.", "The solution itself came to 0.58 W/(m K), as a mean over directions. That and the figures below may be far off, and count as no values. In our tests, crystals that were too anharmonic mostly came out at 0.4 to 0.9 times their measured conductivities, but CuI at 4 times. The force constants were fitted to the forces in 64 randomly displaced supercells, with Born charges found by perturbation theory with r²SCAN.", "By direction, the solution came to 0.57 W/(m K) in the plane of a and b, and 0.59 along c.", "The heat capacity is 1.03 MJ/(m³ K). In displacements as large as classical thermal motion's, the cubic forces are 30% of the harmonic ones. The strongest bonds set that figure, which says little of a loosely held atom. Over all the modes, most of which carry little heat, the phonons' widths are on average 4.1% of their frequencies. Four-phonon collisions make 12% of the scattering of those that carry the heat.", "Half of the heat is carried by phonons below 23 cm⁻¹, and nine tenths below 57, in a spectrum that reaches 165. Half is carried by free paths of over 16 nm, in modes that hold 0.74% of the heat capacity. Half is carried by phonons that are faster than 1.3 km/s, and half by those that live longer than 11 ps. These medians follow whichever modes still carry the heat, so more scattering can raise them.", "By frequency, in steps of 10 cm⁻¹ from zero, the shares of the heat are 8, 29, 30, 12, 7, 4, 2, 1 and 1%, with 5% above 90. By branch, counted from the lowest at each wavevector, the first 6 carry 21, 19, 27, 3, 4 and 3%, and the other 60 together 22%.", "These are the 8 modes with the largest shares of the heat on this mesh of 225 wavevectors, each with its number of equivalent wavevectors, its frequency, speed and lifetime, and their joint share: branch 3 at q = (1/5, 0, 1/9), ×12, 24 cm⁻¹, 2.7 km/s, 13 ps, 8.7%; branch 3 at q = (1/5, 0, 0), ×6, 22 cm⁻¹, 3.0 km/s, 17 ps, 8.6%; branch 1 at q = (1/5, 0, 0), ×6, 11 cm⁻¹, 1.5 km/s, 37 ps, 5.0%; branch 1 at q = (1/5, 0, 1/9), ×12, 11 cm⁻¹, 1.3 km/s, 28 ps, 4.7%; branch 2 at q = (1/5, 0, 1/9), ×12, 13 cm⁻¹, 1.5 km/s, 20 ps, 4.2%; branch 3 at q = (0, 0, 1/9), ×2, 10 cm⁻¹, 2.1 km/s, 68 ps, 3.7%; branch 2 at q = (1/5, 0, 0), ×6, 11 cm⁻¹, 1.5 km/s, 24 ps, 3.1%; branch 1 at q = (0, 0, 1/9), ×2, 7 cm⁻¹, 1.5 km/s, 77 ps, 2.2%. The modes nearest Γ also stand for the longer waves that the mesh misses, so their shares, and those of the lowest frequencies, depend on the mesh.", "It would be 11% higher without four-phonon scattering, 1% higher with one isotope of each element, and the same by relaxation times, which treat every collision as resisting the flow. Tunnelling between modes gives 22% of it, or 0.13 W/(m K), which is left out of the shares of the heat above. Our own correction for the longest sound waves, which phono3py's mesh samples poorly, gives 13% of the conductivity. In grains of 100 nm, whose walls scatter every phonon, it is 0.48 W/(m K), or 83% as much. That includes 0.13 W/(m K) of tunnelling, which was calculated again with the walls' scattering added to the modes' widths. Of the heat in those grains, tunnelling aside, half is carried below 24 cm⁻¹ and nine tenths below 63, and the lowest three branches carry 59%. With tunnelling, the conductivity within such a grain is 0.47 W/(m K) along a, 0.47 along b and 0.50 along c. Tunnelling isn't calculated again for the mean values without four-phonon scattering and with one isotope of each element, but is held at 0.13 W/(m K).", "By the fitted force constants, the lowest optical mode at Γ is 38 cm⁻¹, moving the atoms mostly perpendicular to c, with 65% of its kinetic energy on Te (46% on Te1 and 19% on Te2) and 28% on K (19% on K1); and the lowest mode of the waves that double the cell, at M, is 22 cm⁻¹, moving the atoms mostly perpendicular to c, with 60% of its kinetic energy on Te (41% on Te2 and 18% on Te1), 23% on K (13% on K1 and 11% on K2) and 17% on Cd. Under 40 cm⁻¹ the fit can be off by tens of cm⁻¹, and can hide a weak instability. A mode can be low because its atoms are heavy, so these shares needn't show which atom is held most loosely.", "At 300 K its phonons are strongly damped. Heat then also shifts their frequencies, which is left out, and can change the value by a third or more.", "A separate calculation of its harmonic spectrum, by frozen waves, found no imaginary mode at its own wavevectors.", "The remaining notes are on the crystal's structure and ground state.", "The ground state's band edges weren't searched for again with spin–orbit coupling, so its gap with that may be too wide."]}, "run_times": {"this_property": ["Drawing of randomly displaced supercells: 1 s on 4 vCPUs (AMD EPYC).", "r²SCAN+rVV10 single point, 68 runs: from 14 s (66 atoms, 2 k-points) to 97 s (110 atoms, 2×2×2 k-mesh) on 16 vCPUs (AMD EPYC), summing to 40 min.", "r²SCAN DFPT permittivity and Born charges with their ground state (22 atoms, 36 k-points, further k-points of its own for the field's response): 6 s on one H100 GPU.", "phono3py and FourPhonon, phonon Boltzmann transport with three-phonon scattering and randomly sampled four-phonon processes, after a fit of force constants to given forces (22 atoms, 225 three-phonon q-points): 2.0 min on 16 vCPUs (AMD EPYC).", "Together these used 11 vCPU-hours and 6 s of an H100."]}}